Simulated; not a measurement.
{"formula": "La4O4Se2S", "space_group": "Amm2", "property": "dielectric response", "method": {"name": "r²SCAN perturbation theory, at 0 K", "program": "dft", "known_error": "In our tests against measurements, in r²SCAN, electronic permittivities of main-group and closed-shell compounds were typically 4% too high (65 crystals), and static ones from 20 to 40 were 16% off (20, mostly measured at room temperature)."}, "notes": ["The indices and the reflectance, at normal incidence, hold well below the gap and above the vibrations, and the polarisability is by Clausius and Mossotti's relation. A single permittivity is a mean over directions, and the single index and the reflectance follow from the mean electronic permittivity. The principal indices are listed lowest first, and the birefringence is their spread.", "Tensors have x along a and y in the plane of a and b, and a Born tensor is that of the atom at its site's listed position, with a row for each direction of the field. An element's sites are numbered in the structure's order.", "The listed frequencies are harmonic, at Γ and transverse, with each degenerate set given once. Stability away from Γ wasn't calculated.", "The static permittivity is for a cell that keeps its shape, so it leaves out any part from a piezoelectric strain.", "The remaining notes are on the crystal's structure and ground state.", "The gap in r²SCAN is typically 20 to 30% too narrow, by our tests."], "caution": "Some of these results are doubtful; see the notes after them.", "structure": {"cell": {"a": 8.497, "b": 4.082, "c": 13.141}, "sites": [["La", "2a", 0, 0, 0], ["La", "2b", 0.5, 0, 0.0249], ["La", "4c", 0.2326, 0, 0.6913], ["O", "2a", 0, 0, 0.5889], ["O", "2b", 0.5, 0, 0.6232], ["O", "4c", 0.2415, 0, 0.0948], ["Se", "4c", 0.3543, 0, 0.3633], ["S", "2a", 0, 0, 0.3149]], "relaxed_in": "r²SCAN", "starting_structure": "a calculated one, made by putting other elements into a structure from the Materials Project or the Crystallography Open Database and relaxing it with the learned potential PET-OMat"}, "values": {"static_permittivity": 24.0, "electronic_permittivity": 6.5, "ionic_permittivity": 17.5, "refractive_index": 2.55, "principal_refractive_indices": [2.213, 2.287, 3.062], "birefringence": 0.85, "reflectance_below_the_gap": 0.191, "electronic_polarisability_Å3_per_formula_unit": 35.2, "static_permittivity_tensor": [[38.7, 0, 0], [0, 19.8, 0], [0, 0, 13.5]], "electronic_permittivity_tensor": [[9.38, 0, 0], [0, 5.23, 0], [0, 0, 4.9]], "born_charges_e": [{"site": "La1", "mean": 4.42, "tensor": [[4.53, 0, 0], [0, 4.62, 0], [0, 0, 4.12]]}, {"site": "La2", "mean": 3.92, "tensor": [[3.44, 0, 0], [0, 4.4, 0], [0, 0, 3.92]]}, {"site": "La3", "mean": 4.25, "tensor": [[4.3, 0, 0.05], [0, 4.51, 0], [-0.23, 0, 3.94]]}, {"site": "O1", "mean": -2.93, "tensor": [[-2.87, 0, 0], [0, -3.19, 0], [0, 0, -2.72]]}, {"site": "O2", "mean": -2.88, "tensor": [[-3.1, 0, 0], [0, -2.94, 0], [0, 0, -2.61]]}, {"site": "O3", "mean": -2.92, "tensor": [[-3.12, 0, 0.24], [0, -2.96, 0], [0.26, 0, -2.68]]}, {"site": "Se", "mean": -0.91, "tensor": [[0.52, 0, 0.63], [0, -1.73, 0], [-0.07, 0, -1.52]]}, {"site": "S", "mean": -3.36, "tensor": [[-5.39, 0, 0], [0, -2.52, 0], [0, 0, -2.18]]}], "infrared_active_frequencies_cm-1": [46, 85, 94, 96, 115, 120, 123, 125, 127, 133, 160, 170, 184, 187, 198, 212, 280, 290, 298, 313, 319, 346, 405, 418, 422, 451, 477], "permittivity_that_each_adds": [4.11, 0.0, 0.03, 0.0, 2.59, 1.0, 0.01, 1.14, 0.04, 0.66, 1.67, 0.92, 0.0, 0.0, 0.01, 0.03, 1.81, 2.14, 0.0, 0.09, 0.49, 0.06, 0.01, 0.02, 0.68, 0.0, 0.0], "other_optical_frequencies_cm-1": [96, 142, 343], "highest_polar_longitudinal_frequency_cm-1": 516}, "ground_state": {"method": "r²SCAN", "program": "dft", "energy_above_hull_meV_per_atom": 2, "magnetic_order": "none"}, "notes_on_the_results": {"notes": ["The k-mesh may be coarse for the vibrations. It wasn't refined further, since a small error in their forces would change the static permittivity by under 4%.", "Of the 17.5 that the ions add to the mean permittivity, 4.11 comes from the vibration at 46 cm⁻¹ (kinetic energy 67% Se and 21% La), 2.59 from that at 115 cm⁻¹ (59% S, 20% Se and 20% La) and 2.14 from that at 290 cm⁻¹ (92% O). The polar vibrations' mean frequency, weighted by what each adds and taken over inverse squares, is 84 cm⁻¹.", "The lowest optical vibration's kinetic energy is 67% Se and 21% La, and the highest one's 96% O."]}, "run_times": {"this_property": ["r²SCAN DFPT Γ-point phonons, permittivity and Born charges with their ground state (11 atoms, 80 k-points, further k-points of its own for the field's response): 61 s on 16 vCPUs (AMD EPYC)."]}}